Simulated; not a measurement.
{"formula": "Rb3LiS2", "space_group": "Ibam", "property": "effective masses", "method": {"name": "r²SCAN+rVV10 without spin–orbit coupling or phonons, as the bare bands' conductivity masses, averaged over each edge's carriers at 300 K", "program": "The DFT code and BoltzTraP2 26.3.1", "known_error": "In our tests against HSE06 with spin–orbit coupling, r²SCAN's mean masses were 8% off for the electrons of 12 semiconductors and 13% off for the holes of nine, which were mostly too light."}, "notes": ["A carrier's mass is the harmonic mean over directions.", "The distance to the next band is the least at one k-point, among the states within 0.1 eV of the edge.", "Coordinates of k are in the reciprocal axes of the conventional cell.", "The remaining notes are on the crystal's structure and ground state.", "The gap in r²SCAN+rVV10 is typically 20 to 30% too narrow, by our tests."], "values": {"electron_mass_mₑ": 0.38, "electron_masses_by_direction_mₑ": {"along a": 0.32, "along b": 0.39, "along c": 0.46}, "electron_density_of_states_mass_mₑ": 0.37, "effective_density_of_conduction_states_at_300_K_per_cm3": 5.8e+18, "conduction_bottom_at": "Γ", "distance_to_the_next_conduction_band_eV": 1.28, "hole_mass_mₑ": 2.9, "hole_masses_by_direction_mₑ": {"along c": 1.3, "along a": 5.0, "along b": 13}, "hole_density_of_states_mass_mₑ": 7.4, "effective_density_of_valence_states_at_300_K_per_cm3": 5.1e+20, "valence_top_at": "zone-boundary point k = (0.5, 0.5, 0)", "distance_to_the_next_valence_band_eV": 0.0}, "structure": {"cell": {"a": 7.77, "b": 13.946, "c": 6.647}, "sites": [["Rb", "4a", 0, 0, 0.25], ["Rb", "8j", 0.1967, 0.3264, 0], ["Li", "4b", 0.5, 0, 0.25], ["S", "8j", 0.1926, 0.5974, 0]], "relaxed_in": "r²SCAN+rVV10", "starting_structure": "a calculated one from the Alexandria database"}, "ground_state": {"method": "r²SCAN+rVV10", "program": "dft", "energy_above_hull_meV_per_atom": 69, "magnetic_order": "none"}, "run_times": {"this_property": ["r²SCAN+rVV10 single point with band energies, 6 runs (12 atoms, 32 k-points): from 7 s (bands at 320 k-points) to 17 s (bands at 258 k-points) on 16 vCPUs, summing to 69 s.", "r²SCAN+rVV10 single point with band energies (12 atoms, 32 k-points, bands at 1 k-point): 8 s on 4 vCPUs (Intel Xeon).", "BoltzTraP2, band interpolation and Boltzmann transport (12 atoms, 9 bands, 684 irreducible k-points): 19 s on 4 vCPUs (AMD EPYC).", "Together these used 20 vCPU-minutes."]}}